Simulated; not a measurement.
{"series": "Responses to fields and strains: Fluorite oxides with 2 Ti on cation sites, in a cell of 32 formula units, as a (001) film at -2% strain", "what_changes": "the host", "about": "These values are gathered from the members' own records, and the series may have further members that aren't given here. A pair of members is compared in the methods that have both. The methods disagree on it if two put it in opposite orders, each by more than any stated margin, and it's otherwise too close to tell if one is within that margin. Signs are counted likewise. A percentage is null where the mean size is within the margin. Agreement between methods doesn't show that they're right.", "quantities": [{"quantity": "the polar phase's static permittivity normal to the film", "methods_and_checks": ["DFT, for one domain at 0 K, from structures that the learned potential PET-MAD proposed. Each functional has its own relaxations. Against measurements, the static permittivity of stress-free cells in r²SCAN+rVV10 had errors of −31 to +145% (8 values) in HfO2 and its alloys and −11 to +27% (6 values) in ZrO2 and its alloys."], "members": [{"member": "Hf0.5Zr0.5O2", "r²SCAN+rVV10": 24.5, "r²SCAN": 25.4, "PBEsol": 25.2, "LDA": 23.5}, {"member": "HfO2", "r²SCAN+rVV10": 21.9, "r²SCAN": 22.6, "PBEsol": 22.7, "LDA": 21.3}, {"member": "ZrO2", "r²SCAN+rVV10": 27.7, "r²SCAN": 29.0, "PBEsol": 28.2, "LDA": 26.2}], "agreement": {"margin": 0.3, "all methods": {"on_each_member's_sign": {"agree": 3, "disagree": 0}, "on_each_pair's_order": {"agree": 3, "disagree": 0}}, "r²SCAN against r²SCAN+rVV10": {"on_each_member's_sign": {"agree": 3, "disagree": 0}, "on_each_pair's_order": {"agree": 3, "disagree": 0}, "mean_difference": 0.967, "mean_absolute_difference_as_percent_of_the_mean_size": 3.9, "mean_absolute_difference_in_changes_between_members_as_percent_of_their_mean_size": 10.3}, "PBEsol against r²SCAN+rVV10": {"on_each_member's_sign": {"agree": 3, "disagree": 0}, "on_each_pair's_order": {"agree": 3, "disagree": 0}, "mean_difference": 0.667, "mean_absolute_difference_as_percent_of_the_mean_size": 2.7, "mean_absolute_difference_in_changes_between_members_as_percent_of_their_mean_size": 5.2}, "LDA against r²SCAN+rVV10": {"on_each_member's_sign": {"agree": 3, "disagree": 0}, "on_each_pair's_order": {"agree": 3, "disagree": 0}, "mean_difference": -1.03, "mean_absolute_difference_as_percent_of_the_mean_size": 4.2, "mean_absolute_difference_in_changes_between_members_as_percent_of_their_mean_size": 15.5}}}, {"quantity": "the polar phase's e33, in C/m²", "methods_and_checks": ["DFT, for one domain at 0 K, from structures that the learned potential PET-MAD proposed. Each functional has its own relaxations. Signs are for an axis along the polarisation, as counted from the fluorite structure. This quantity wasn't checked against measurements in HfO2 or ZrO2."], "members": [{"member": "Hf0.5Zr0.5O2", "r²SCAN+rVV10": -0.87, "r²SCAN": -0.75, "PBEsol": -0.78, "LDA": -0.99}, {"member": "HfO2", "r²SCAN+rVV10": -0.76, "r²SCAN": -0.64, "PBEsol": -0.69, "LDA": -0.86}, {"member": "ZrO2", "r²SCAN+rVV10": -1.02, "r²SCAN": -0.93, "PBEsol": -0.91, "LDA": -1.17}], "agreement": {"margin": 0.015, "all methods": {"on_each_member's_sign": {"agree": 3, "disagree": 0}, "on_each_pair's_order": {"agree": 3, "disagree": 0}}, "r²SCAN against r²SCAN+rVV10": {"on_each_member's_sign": {"agree": 3, "disagree": 0}, "on_each_pair's_order": {"agree": 3, "disagree": 0}, "mean_difference": 0.11, "mean_absolute_difference_as_percent_of_the_mean_size": 12.5, "mean_absolute_difference_in_changes_between_members_as_percent_of_their_mean_size": 11.5}, "PBEsol against r²SCAN+rVV10": {"on_each_member's_sign": {"agree": 3, "disagree": 0}, "on_each_pair's_order": {"agree": 3, "disagree": 0}, "mean_difference": 0.09, "mean_absolute_difference_as_percent_of_the_mean_size": 10.2, "mean_absolute_difference_in_changes_between_members_as_percent_of_their_mean_size": 15.4}, "LDA against r²SCAN+rVV10": {"on_each_member's_sign": {"agree": 3, "disagree": 0}, "on_each_pair's_order": {"agree": 3, "disagree": 0}, "mean_difference": -0.123, "mean_absolute_difference_as_percent_of_the_mean_size": 14.0, "mean_absolute_difference_in_changes_between_members_as_percent_of_their_mean_size": 19.2}}}, {"quantity": "the polar phase's d33 with its plane clamped, in pm/V", "methods_and_checks": ["DFT, for one domain at 0 K, from structures that the learned potential PET-MAD proposed. Each functional has its own relaxations. Signs are for an axis along the polarisation, as counted from the fluorite structure. This quantity wasn't checked against measurements in HfO2 or ZrO2."], "members": [{"member": "Hf0.5Zr0.5O2", "r²SCAN+rVV10": -2.08, "r²SCAN": -1.8, "PBEsol": -1.94, "LDA": -2.36}, {"member": "HfO2", "r²SCAN+rVV10": -1.75, "r²SCAN": -1.47, "PBEsol": -1.66, "LDA": -1.96}, {"member": "ZrO2", "r²SCAN+rVV10": -2.57, "r²SCAN": -2.33, "PBEsol": -2.35, "LDA": -2.89}], "agreement": {"margin": 0.05, "all methods": {"on_each_member's_sign": {"agree": 3, "disagree": 0}, "on_each_pair's_order": {"agree": 3, "disagree": 0}}, "r²SCAN against r²SCAN+rVV10": {"on_each_member's_sign": {"agree": 3, "disagree": 0}, "on_each_pair's_order": {"agree": 3, "disagree": 0}, "mean_difference": 0.267, "mean_absolute_difference_as_percent_of_the_mean_size": 12.5, "mean_absolute_difference_in_changes_between_members_as_percent_of_their_mean_size": 4.9}, "PBEsol against r²SCAN+rVV10": {"on_each_member's_sign": {"agree": 3, "disagree": 0}, "on_each_pair's_order": {"agree": 3, "disagree": 0}, "mean_difference": 0.15, "mean_absolute_difference_as_percent_of_the_mean_size": 7.0, "mean_absolute_difference_in_changes_between_members_as_percent_of_their_mean_size": 15.9}, "LDA against r²SCAN+rVV10": {"on_each_member's_sign": {"agree": 3, "disagree": 0}, "on_each_pair's_order": {"agree": 3, "disagree": 0}, "mean_difference": -0.27, "mean_absolute_difference_as_percent_of_the_mean_size": 12.7, "mean_absolute_difference_in_changes_between_members_as_percent_of_their_mean_size": 13.4}}}, {"quantity": "the monoclinic phase's static permittivity normal to the film, with its long axis (when stress-free) along the film's normal and its twofold axis in the film's plane", "methods_and_checks": ["DFT, for one domain at 0 K, from structures that the learned potential PET-MAD proposed. Each functional has its own relaxations. Against measurements, the static permittivity of stress-free cells in r²SCAN+rVV10 had errors of −31 to +145% (8 values) in HfO2 and its alloys and −11 to +27% (6 values) in ZrO2 and its alloys."], "members": [{"member": "Hf0.5Zr0.5O2", "r²SCAN+rVV10": 15.8, "r²SCAN": 16.1, "PBEsol": 16.3, "LDA": 15.5}, {"member": "HfO2", "r²SCAN+rVV10": 15.0, "r²SCAN": 15.3, "PBEsol": 15.5, "LDA": 14.8}, {"member": "ZrO2", "r²SCAN+rVV10": 16.6, "r²SCAN": 16.9, "PBEsol": 17.1, "LDA": 16.2}], "agreement": {"margin": 0.2, "all methods": {"on_each_member's_sign": {"agree": 3, "disagree": 0}, "on_each_pair's_order": {"agree": 3, "disagree": 0}}, "r²SCAN against r²SCAN+rVV10": {"on_each_member's_sign": {"agree": 3, "disagree": 0}, "on_each_pair's_order": {"agree": 3, "disagree": 0}, "mean_difference": 0.3, "mean_absolute_difference_as_percent_of_the_mean_size": 1.9, "mean_absolute_difference_in_changes_between_members_as_percent_of_their_mean_size": 0.0}, "PBEsol against r²SCAN+rVV10": {"on_each_member's_sign": {"agree": 3, "disagree": 0}, "on_each_pair's_order": {"agree": 3, "disagree": 0}, "mean_difference": 0.5, "mean_absolute_difference_as_percent_of_the_mean_size": 3.2, "mean_absolute_difference_in_changes_between_members_as_percent_of_their_mean_size": 0.0}, "LDA against r²SCAN+rVV10": {"on_each_member's_sign": {"agree": 3, "disagree": 0}, "on_each_pair's_order": {"agree": 3, "disagree": 0}, "mean_difference": -0.3, "mean_absolute_difference_as_percent_of_the_mean_size": 1.9, "mean_absolute_difference_in_changes_between_members_as_percent_of_their_mean_size": 12.5}}}, {"quantity": "the tetragonal phase's static permittivity normal to the film, with its fourfold axis along the film's normal", "methods_and_checks": ["DFT, for one domain at 0 K, from structures that the learned potential PET-MAD proposed. Each functional has its own relaxations. Against measurements, the static permittivity of stress-free cells in r²SCAN+rVV10 had errors of −31 to +145% (8 values) in HfO2 and its alloys and −11 to +27% (6 values) in ZrO2 and its alloys."], "members": [{"member": "HfO2", "note": "In every method the tetragonal cell has distorted with the cell's own period, and only 27 to 43% of the Hf and Zr that could have eight bonds keep them. That can halve its permittivity.", "r²SCAN+rVV10": 18.3, "r²SCAN": 18.4, "PBEsol": 19.6, "LDA": 19.6}, {"member": "ZrO2", "note": "In r²SCAN the tetragonal cell has distorted with the cell's own period, and only 73% of the Hf and Zr that could have eight bonds keep them. That can halve its permittivity. The other methods are in a less distorted form.", "r²SCAN+rVV10": 18.6, "PBEsol": 20.0, "LDA": 20.9}], "agreement": {"margin": 0.2, "all methods": {"on_each_member's_sign": {"agree": 2, "disagree": 0}, "on_each_pair's_order": {"agree": 1, "disagree": 0}}, "PBEsol against r²SCAN+rVV10": {"on_each_member's_sign": {"agree": 2, "disagree": 0}, "on_each_pair's_order": {"agree": 1, "disagree": 0}, "mean_difference": 1.35, "mean_absolute_difference_as_percent_of_the_mean_size": 7.3, "mean_absolute_difference_in_changes_between_members_as_percent_of_their_mean_size": 33.3}, "LDA against r²SCAN+rVV10": {"on_each_member's_sign": {"agree": 2, "disagree": 0}, "on_each_pair's_order": {"agree": 1, "disagree": 0}, "mean_difference": 1.8, "mean_absolute_difference_as_percent_of_the_mean_size": 9.8, "mean_absolute_difference_in_changes_between_members_as_percent_of_their_mean_size": 333.3}}}]}